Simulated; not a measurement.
{"material": "rutile TiO₂ with 1 Al for Ti and 1 F for O in 16 formula units, in the lowest arrangement found, stress-free", "wanted": "its permittivity, soft modes and gap, as a capacitor's dielectric", "series": ["rutile TiO₂ with 1 Al for Ti in 16 formula units, made neutral, in the lowest arrangement found, stress-free: what makes it neutral changes", "rutile TiO₂ with n times 1 Al for Ti and 1 F for O, in the lowest arrangement found, stress-free: the share changes", "rutile TiO₂ with 1 M for Ti and 1 F for O in 16 formula units, in the lowest arrangement found, stress-free: M changes"], "method": "Plane-wave PAW DFT in VASP 6.6.1 (a patched build, r10), at 0 K and without spin, in a neutral periodic cell, Ti₁₅AlO₃₁F. It has a cutoff of 600 eV, mostly the GW potentials, a correction for Pulay stress, and 8 k-points, moved a quarter of a step off Γ. The learned potential PET-MAD relaxed all 8 distinct arrangements of the added and missing atoms. It then searched for distortions from 178 shaken starts, and PBEsol relaxed its lowest 6 minima and went on from the lowest. The arrangements had two searches, of which the second and longer favoured symmetric ones, and replaced the first only if PBEsol put it 3 meV per formula unit lower. Each functional relaxed the atoms and the lattice itself, and went on downhill wherever a vibration at Γ was unstable, alone or with a strain, whose stiffness was taken from the learned potential. So only distortions with this cell's period were tried. Force constants are by central differences: along all 141 directions in PBEsol, and along the soft and polar ones (16 in r²SCAN+rVV10 and 17 in the LDA) in the others, with PBEsol's between the rest. Optical permittivities and Born charges are by perturbation theory, which VASP doesn't have for meta-GGAs. So each permittivity that is labelled r²SCAN+rVV10 has that functional's structure and forces, but PBEsol's optical part and Born charges on that structure. For fields of 1 MV/cm, the atoms are relaxed at fixed strain under the field's forces on their zero-field Born charges, with the symmetry that the field leaves. Gaps are on a finer mesh through Γ. A hybrid's is for the r²SCAN+rVV10 structure, as PBEsol's gap there plus the hybrid's change from it on a coarse mesh. The dielectric-dependent hybrid is PBE0 with its share of exact exchange set to 1 over PBEsol's mean optical permittivity there.", "definitions": "Permittivities are relative and at fixed strain, for one domain with classical ions at 0 K, and have no part from moving walls, hopping defects or carriers. a, b and c are the conventional axes of the ideal rutile structure, as this cell deforms them. Where it shears them, values along a, b and c are along the three perpendicular directions that lie nearest to them. A mean is a third of the trace. A numerical range is for every force constant being 0.1 eV/Å² stiffer or softer, and a permittivity is given as over a value where a direction that carries a dipole is too flat to resolve. The permittivity between two fields is the change in electric displacement over the change in field, each applied to the relaxed cell. An axis's soft mode is the lowest transverse vibration that gives at least a tenth of the ions' permittivity along it, or else the one that gives most. Where several give about a tenth, a slight change in the forces can change which that is. A negative frequency is an imaginary one. A polar distortion is one that allows a polarisation which the ions on their ideal sites wouldn't, and may be only a dopant's off-centring. Shifts are from the nearest ideal sites, less the anions' mean shift. Their polarisation has no part from the electrons, and includes that of the atoms that move around a dopant or vacancy, which isn't ferroelectricity. Space groups hold within 0.012 Å, and coordinations are Hoppe's effective ones. A cell's framework is the bonds of the cations on Ti's sites, up to 1.3 times each one's mean length. The cell counts as its phase while it keeps most of the ideal framework's bonds, gains few others, and keeps roughly its shape, so it may be tilted, distorted, or rebuilt around a dopant.", "known_errors": ["Against measurements, where the first method is judged by marks that were set beforehand. In these checks alone, a cell with any polar distortion counts as having a 1/ε of 0, since none of the measured crystals is ferroelectric.", "1/ε of rutile, anatase, SnO₂ and GeO₂ at room temperature, in r²SCAN+rVV10, PBEsol and the LDA: 7 values are off by a mean 27%, 31% and 21%, or with signs −23%, −31% and −19% (mark 20%). That misses.", "1/ε of rutile, titanates and BaZrO₃ under 50 K, in r²SCAN+rVV10, PBEsol and the LDA: 6 values are off by a mean 32%, 49% and 31%, or with signs −27%, −49% and −2.7% (mark 20%). That misses.", "1/ε between undoped oxides or their axes, in r²SCAN+rVV10, PBEsol and the LDA: 20 changes are off by 23%, 24% and 26% of their mean size (mark 50%); the sign is right in 20, 20 and 20 of 20 (mark 80%). That passes. Scored again afterwards, with each polar cell's own permittivity: 20 changes are off by 24%, 26% and 26% of their mean size; the sign is right in 20, 19 and 20 of 20.", "1/ε with doping or alloying, in rutile, perovskites and MgO, where Al in rutile has only a sign, in r²SCAN+rVV10, PBEsol and the LDA: 7 changes are off by 132%, 122% and 136% of their mean size (mark 50%); the sign is right in 8, 5 and 7 of 10 (mark 80%). That misses. Scored again afterwards, with each polar cell's own permittivity: 7 changes are off by 62%, 72% and 63% of their mean size; the sign is right in 8, 6 and 7 of 10.", "SrTiO₃'s permittivity between ±1 MV/cm at room temperature, from a fit that is probably extrapolated, and which of two directions in rutile a field lowers more, in r²SCAN+rVV10, PBEsol and the LDA: 1 value is off by 39%, 54% and 17%, or with signs 39%, 54% and 17% (mark 30%); the sign is right in 1, 1 and 1 of 1 (mark 100%). That misses.", "Undoped oxides' soft modes at room temperature, in r²SCAN+rVV10, PBEsol and the LDA: 11 values are off by a mean 17%, 27% and 15%, or with signs −14%, −27% and −9% (mark 15%). That misses.", "Undoped oxides' lattice constants at room temperature, in r²SCAN+rVV10, PBEsol and the LDA: 12 values are off by a mean 0.2%, 0.3% and 1.2%, or with signs −0.2%, −0.3% and −1.2% (mark 0.5%). That passes.", "Undoped oxides' optical permittivity, which for the first method is PBEsol's on its structure, in r²SCAN+rVV10, PBEsol and the LDA: 7 values are off by a mean 15%, 16% and 15%, or with signs 15%, 16% and 15% (mark 10%). That misses.", "Undoped oxides' gaps, mostly optical ones, in HSE06, the dielectric-dependent hybrid, r²SCAN+rVV10, PBEsol and the LDA: 18 values are off by a mean 8%, 6%, 29%, 42% and 40%, or with signs −2.6%, 3.0%, −29%, −42% and −40% (mark 10%); 11 changes are off by 38%, 20%, 38%, 48% and 43% of their mean size (mark 50%); the sign is right in 10, 11, 10, 9 and 10 of 11 (mark 80%). That passes.", "Undoped rutile TiO₂ is much too soft here. Its permittivity in r²SCAN+rVV10 is about 270 along a and 440 along c, against a measured 90 and 167 at room temperature, and 115 and 251 at 4 K (Samara and Peercy). So it probably turns polar too readily with strain or dopants. In PBEsol even the stress-free crystal distorts, by its vibration at (½, ½, ¼), which the real one doesn't.", "A ferroelectric cell's permittivity is that of one frozen domain. So a dopant or strain that makes it more polar can lower it here, and yet raise it at room temperature, by bringing the Curie point nearer. No such permittivity has a check against measurements.", "A finer k-mesh moved a soft mode's force constant by up to 0.1 eV/Å² in rutile, anatase and SrTiO₃, which is about 3% of a permittivity of 100, and 30% of one of 1,000. Equivalent axes can differ by as much. Four cases were repeated whole on finer meshes, which moved their gaps by under 1%.", "In the first 63 repeats in Quantum ESPRESSO, with other potentials, PBEsol's 1/ε differed by a median 3%. Soft crystals differed more: KTaO₃'s permittivity was about 330 here and 2,500 there, and BaO's 109 and 75.", "A doped cell is one arrangement, and not an average over them. So the arrangement, and the cell's shape, can decide the sign of a change, and of a trend with the share.", "The learned potential slightly favours polar forms. Of the first 135 cells that were searched again from another seed, two ended lower, by 1 and 4 meV per formula unit. "], "doubts": ["Some of these results are doubtful; see the notes after them."], "static_permittivity_along_a_b_c": {"r²SCAN+rVV10": [146, 146, 325], "PBEsol": [199, 199, 540], "LDA": [116, 116, 245]}, "mean_static_permittivity": {"r²SCAN+rVV10": 206, "PBEsol": 312, "LDA": 159}, "principal_static_permittivities": {"r²SCAN+rVV10": [139, 153, 325], "PBEsol": [181, 217, 540], "LDA": [115, 117, 245]}, "optical_permittivity_along_a_b_c": {"PBEsol on the r²SCAN+rVV10 structure": [6.79, 6.79, 8.18], "PBEsol": [6.73, 6.73, 8.14], "LDA": [6.84, 6.84, 8.21]}, "along c (the most polarisable axis in PBEsol)": {"static_permittivity's_numerical_range": {"r²SCAN+rVV10": [295, 362], "PBEsol": [458, 650], "LDA": [230, 262]}, "permittivity_between_fields_of_±1_MV_per_cm": {"r²SCAN+rVV10": 217, "PBEsol": 282, "LDA": 197}, "polarisation_gained_in_each_field_uC_per_cm2": {"r²SCAN+rVV10": [18.13, 20.1], "PBEsol": [18.99, 30.78], "LDA": [16.73, 17.98]}, "energy_stored_in_each_field_J_per_cm3": {"r²SCAN+rVV10": [7.78, 8.47], "PBEsol": [7.73, 9.22], "LDA": [7.58, 8.15]}}, "soft_mode_along_a_b_c_per_cm": {"r²SCAN+rVV10": [73, 73, 70], "PBEsol": [63, 63, 57], "LDA": [127, 127, 85]}, "its_share_of_the_ions'_permittivity": {"r²SCAN+rVV10": [0.21, 0.21, 0.39], "PBEsol": [0.31, 0.31, 0.7], "LDA": [0.2, 0.2, 0.34]}, "the_cell's_lowest_and_highest_optical_vibration_per_cm": {"PBEsol": [57, 808]}, "gap_eV": {"r²SCAN+rVV10": 2.28, "PBEsol": 1.94, "LDA": 1.9, "HSE06": 3.47, "dielectric-dependent hybrid": 3.17}, "dielectric-dependent_hybrid's_share_of_exact_exchange": 0.138, "space_group": {"r²SCAN+rVV10": "Cm, whose arrangement is itself polar", "PBEsol": "Cm, whose arrangement is itself polar", "LDA": "Cm, whose arrangement is itself polar"}, "a_b_c_A": {"r²SCAN+rVV10": [4.577, 4.577, 2.946], "PBEsol": [4.587, 4.587, 2.936], "LDA": [4.544, 4.544, 2.916]}, "angles_deg": {"r²SCAN+rVV10": [90.0, 90.0, 89.6], "PBEsol": [90.0, 90.0, 89.5], "LDA": [90.0, 90.0, 89.6]}, "volume_per_formula_unit_A3": {"r²SCAN+rVV10": 30.86, "PBEsol": 30.89, "LDA": 30.11}, "mean_polar_shift_of_Ti_along_a_b_c_A": {"r²SCAN+rVV10": [-0.014, -0.014, 0.016], "PBEsol": [-0.016, -0.016, 0.03], "LDA": [-0.013, -0.013, 0.015]}, "polarisation_of_the_ions'_shifts_by_formal_charges_uC_per_cm2": {"r²SCAN+rVV10": 4.1, "PBEsol": 6.6, "LDA": 4.1}, "what_explains_them_in_r²SCAN+rVV10": {"by_element": {"Ti": {"mean_bond_A": 1.948, "shortest_bond_A": 1.791, "coordination": 5.9, "largest_shift_A": 0.19, "mean_PBEsol_born_charge_along_a_b_c_e": [5.97, 5.97, 7.38]}, "Al": {"mean_bond_A": 1.9, "shortest_bond_A": 1.876, "coordination": 6.0, "largest_shift_A": 0.06, "mean_PBEsol_born_charge_along_a_b_c_e": [3.78, 3.78, 3.79]}, "O": {"largest_shift_A": 0.07, "mean_PBEsol_born_charge_along_a_b_c_e": [-2.96, -2.96, -3.64]}, "F": {"largest_shift_A": 0.1, "mean_PBEsol_born_charge_along_a_b_c_e": [-1.66, -1.66, -1.67]}}, "framework's_bonds": {"ideal": 96, "lost": 0, "new": 0}, "valence_edge": {"over_the_mean_potential_at_the_oxygen_cores_eV": 122.75, "elements'_shares": {"O": 0.97}}, "conduction_edge": {"over_the_mean_potential_at_the_oxygen_cores_eV": 125.03, "elements'_shares": {"Ti": 0.96}}}, "changes": {"from": "rutile TiO₂, stress-free", "1000 over the mean static permittivity": {"r²SCAN+rVV10": 1.8, "PBEsol": 1.1, "LDA": 2.2, "methods_agree_on_the_sign": "yes"}, "the permittivity between fields of ±1 MV/cm along the most polarisable axis": {"r²SCAN+rVV10": -87.0, "PBEsol": -133.0, "LDA": -75.0, "methods_agree_on_the_sign": "yes"}, "the gap, in eV": {"r²SCAN+rVV10": 0.07, "PBEsol": 0.07, "LDA": 0.06, "HSE06": 0.07, "dielectric-dependent hybrid": 0.17, "methods_agree_on_the_sign": "yes"}}, "r²SCAN+rVV10_structure": {"cell_A": [[4.594, 4.594, 5.892], [4.594, 4.594, -5.893], [-4.56, 4.56, -5.893]], "fractional_positions": {"Ti": "0.1252 0.3692 0.0000; 0.0108 0.0087 0.0000; 0.1256 0.8762 0.4994; 0.0059 0.4945 0.5074; 0.3759 0.6240 0.5016; 0.2536 0.2465 0.5080; 0.6262 0.3756 0.5006; 0.4985 0.0019 0.4926; 0.8743 0.1256 0.4984; 0.2353 0.7382 0.0000; 0.6460 0.8775 0.0000; 0.4926 0.4963 0.0000; 0.8653 0.6127 0.0000; 0.7411 0.2421 0.0000; 0.7456 0.7546 0.4920", "Al": "0.3779 0.1316 0.0000", "O": "0.0974 0.0984 0.4997; 0.2266 0.2737 0.7028; 0.4732 0.0262 0.6979; 0.0275 0.4715 0.3062; 0.0964 0.5960 0.0000; 0.2764 0.2237 0.3037; 0.1599 0.1502 0.0000; 0.3499 0.3474 0.0000; 0.5925 0.0992 0.0000; 0.0285 0.9729 0.8048; 0.2775 0.7264 0.8055; 0.1527 0.6522 0.5015; 0.3471 0.8489 0.4989; 0.5280 0.4740 0.8050; 0.2237 0.7778 0.1952; 0.4027 0.4023 0.5008; 0.5977 0.5981 0.5003; 0.7780 0.2221 0.8052; 0.4720 0.5319 0.1945; 0.6512 0.1537 0.4985; 0.8483 0.3478 0.5011; 0.7230 0.2790 0.1950; 0.9728 0.0273 0.1948; 0.7213 0.7777 0.6938; 0.9727 0.5273 0.6963; 0.5239 0.9765 0.2972; 0.7753 0.7241 0.3021; 0.6518 0.6559 0.0000; 0.8510 0.8469 0.0000; 0.9032 0.3993 0.0000; 0.9019 0.9031 0.4992", "F": "0.3961 0.9132 0.0000"}}, "notes_on_the_results": {"doubts": ["In PBEsol a field of 1 MV/cm seems to switch the cell to another polarisation or form, which may even lie slightly lower, so the permittivity between the fields includes that jump, and may not be reversible.", "In r²SCAN+rVV10, PBEsol and the LDA the cell is polar, so its permittivity may be a frozen ferroelectric's, and far from that at room temperature."]}, "run_times": ["a search with the learned potential PET-MAD, 4 runs (48 atoms): 225 to 306 s each on 16 vCPUs (AMD EPYC).", "a search with the learned potential PET-MAD, 4 runs (48 atoms): 207 to 385 s each on 32 vCPUs (AMD EPYC).", "PBEsol relaxation in VASP, 22 runs (48 atoms): 137 to 1,269 s each on 32 vCPUs (AMD EPYC, Intel Xeon).", "PBEsol forces on displaced atoms in VASP, 21 runs (48 atoms): 910 to 3,894 s each on 32 vCPUs (AMD EPYC, Intel Xeon).", "r²SCAN+rVV10 relaxation in VASP, 5 runs (48 atoms): 389 to 2,553 s each on 32 vCPUs (AMD EPYC).", "PBEsol permittivity and Born charges by perturbation theory in VASP, 3 runs (48 atoms): 1,718 to 3,298 s each on 32 vCPUs (AMD EPYC).", "r²SCAN+rVV10 forces on displaced atoms in VASP, 11 runs (48 atoms): 724 to 2,290 s each on 32 vCPUs (AMD EPYC, Intel Xeon).", "r²SCAN+rVV10 relaxation under constant forces in VASP, 5 runs (48 atoms): 1,894 to 3,529 s each on 32 vCPUs (AMD EPYC, Intel Xeon).", "r²SCAN+rVV10 levels on a fine mesh in VASP (48 atoms): 1,208 s on 32 vCPUs (AMD EPYC).", "PBEsol relaxation under constant forces in VASP, 4 runs (48 atoms): 250 to 1,334 s each on 32 vCPUs (AMD EPYC, Intel Xeon).", "PBEsol levels on a fine mesh in VASP, 5 runs (48 atoms): 450 to 937 s each on 32 vCPUs (AMD EPYC, Intel Xeon).", "LDA relaxation in VASP, 4 runs (48 atoms): 207 to 814 s each on 32 vCPUs (AMD EPYC).", "LDA forces on displaced atoms in VASP, 9 runs (48 atoms): 218 to 1,777 s each on 32 vCPUs (AMD EPYC, Intel Xeon).", "LDA permittivity and Born charges by perturbation theory in VASP (48 atoms): 3,213 s on 32 vCPUs (AMD EPYC).", "LDA relaxation under constant forces in VASP, 2 runs (48 atoms): 839 to 1,006 s each on 32 vCPUs (AMD EPYC).", "LDA levels on a fine mesh in VASP (48 atoms): 1,155 s on 32 vCPUs (AMD EPYC).", "HSE06 single point in VASP, 4 runs (48 atoms): 1,136 to 2,051 s each on 32 vCPUs (AMD EPYC, Intel Xeon).", "dielectric-dependent hybrid single point in VASP (48 atoms): 1,738 s on 32 vCPUs (Intel Xeon)."]}